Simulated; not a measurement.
{"formula": "Zr2NbCu", "space_group": "P4/mmm", "property": "Bader charges", "method": {"name": "r²SCAN, with Bader's analysis of the density", "program": "our DFT code", "known_error": "In our tests on over 100 crystals, our DFT code's and VASP's mean charges of an element differed by 0.01 e in the median, and by about 0.3 e at most, in perchlorates, where our DFT code's match a calculation with all the electrons."}, "notes": ["A Bader charge is not an oxidation state: in a salt it's usually smaller, and in an alloy it also counts how the atoms share the space.", "Our own script averages the atoms' charges, and gives any maximum of the density on a bond between two like atoms of a non-metal or metalloid to those atoms.", "Electrons between the atoms, as in an electride, count as an atom's unless the density has a maximum there."], "structure": {"cell": {"a": 3.399, "c": 6.493}, "sites": [["Zr", "2g", 0, 0, 0.2554], ["Nb", "1c", 0.5, 0.5, 0], ["Cu", "1d", 0.5, 0.5, 0.5]], "relaxed_in": "r²SCAN", "starting_structure": "a calculated one from the Alexandria database"}, "values": {"mean_charges_e": {"Zr": 0.93, "Nb": -0.67, "Cu": -1.19}, "mean_basin_volumes_Å3": {"Zr": 16.7, "Nb": 21.9, "Cu": 19.7}}, "ground_state": {"method": "r²SCAN", "program": "our DFT code", "energy_above_hull_meV_per_atom": 90, "magnetic_order": "none"}, "run_times": {"this_property": ["Our DFT code, r²SCAN single point with Bader charges (4 atoms, 2,744 k-points): 27 s on 4 vCPUs (Intel Xeon)."]}}